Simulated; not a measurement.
{"formula": "Y2MgAl2", "space_group": "Cmmm", "property": "Bader charges", "method": {"name": "r²SCAN, with Bader's analysis of the density", "program": "our DFT code", "known_error": "In our tests on over 100 crystals, our DFT code's and VASP's mean charges of an element differed by 0.01 e in the median, and by about 0.3 e at most, in perchlorates, where our DFT code's match a calculation with all the electrons."}, "notes": ["A Bader charge is not an oxidation state: in a salt it's usually smaller, and in an alloy it also counts how the atoms share the space.", "Our own script averages the atoms' charges, and gives any maximum of the density on a bond between two like atoms of a non-metal or metalloid to those atoms.", "Electrons between the atoms, as in an electride, count as an atom's unless the density has a maximum there."], "values": {"mean_charges_e": {"Y": 1.31, "Mg": 0.03, "Al": -1.33}, "mean_basin_volumes_Å3": {"Y": 19.6, "Mg": 23.2, "Al": 28.9}}, "structure": {"cell": {"a": 4.433, "b": 14.953, "c": 3.625}, "sites": [["Y", "4i", 0, 0.1247, 0], ["Mg", "2c", 0.5, 0, 0.5], ["Al", "4j", 0, 0.2974, 0.5]], "relaxed_in": "r²SCAN", "starting_structure": "a calculated one from the Alexandria database"}, "ground_state": {"method": "r²SCAN", "program": "our DFT code", "energy_above_hull_meV_per_atom": 19, "magnetic_order": "none"}, "run_times": {"this_property": ["Our DFT code, r²SCAN single point with Bader charges (5 atoms, 792 k-points): 12 s on 4 vCPUs (AMD EPYC)."]}}